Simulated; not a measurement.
{"formula": "Sc5Ni3", "space_group": "P6_3/mcm", "property": "optical response and colour of a metal", "method": {"name": "r²SCAN", "program": "dft", "known_error": "In our tests on 21 metals, its reflectance near 633 nm missed the measured one by 4 percentage points in the median, but by 19 to 28 in copper, TiN and AuAl₂, and in an earlier test by 38 in VN."}, "notes": ["The spectrum is that of independent particles, without local fields or spin–orbit coupling. The free electrons' damping isn't calculated, but taken as 0.1 eV. The transitions between bands are smeared by 0.1 eV, and their lifetimes, which would smooth peaks and dips, are left out.", "A reflectance is a flat surface's at normal incidence, and the colour is that of its mirror reflection in daylight. They and ε are means over polarisations. The film is free-standing and has that mean ε, and the sunlight is AM1.5G. The sphere is far smaller than the wavelength, and a value for a range is a mean over photon energy. The dip is the lowest clear local minimum from 390 to 750 nm, and its place is only rough.", "The lowest plasmon is taken as the first energy at which ε₁ rises through zero with an ε₂ under 2, or under 5 if that zero is sharp. The strongest peak of energy loss can lie far higher. Over 8 eV ε₁ often grazes zero, so the plasmon can be many eV wide, and another zero could have counted. Its energy hasn't been tested against measurement."], "structure": {"cell": {"a": 7.724, "c": 5.546}, "sites": [["Sc", "4d", "1/3", "2/3", 0], ["Sc", "6g", 0.2444, 0, 0.25], ["Ni", "6g", 0.5964, 0, 0.25]], "relaxed_in": "r²SCAN", "starting_structure": "a calculated one from the Alexandria database"}, "values": {"unscreened_plasma_energy_of_free_electrons_eV": 2.56, "least_unscreened_plasma_energy_over_polarisations_eV": 2.18, "polarisation_of_plasmon_and_onset": "along c", "lowest_plasmon_eV": 12.71, "interband_onset_eV": null, "reflectance_percent": {"450 nm": 55, "550 nm": 55, "633 nm": 49, "650 nm": 49}, "permittivity_at_633_nm": {"ε1": 2.3, "ε2": 17}, "dip_in_reflectance": {"wavelength_nm": 630, "reflectance_percent": 49}, "interband_ε2": {"0.5 eV": 98, "0.75 eV": 60, "1 eV": 42, "1.25 eV": 29, "1.5 eV": 24, "2 eV": 18, "3 eV": 15, "5 eV": 5.9}, "colour_CIELAB": {"L*": 78, "a*": -3, "b*": -1, "C*": 3}, "sunlight_absorbed_by_an_opaque_piece_percent": 40, "daylight_through_a_10_nm_film_percent": 22, "width_of_hyperbolic_range_eV": 0.0, "absorption_of_a_small_sphere_in_water_um2_per_um3": {"400 to 700 nm": 15, "700 to 1350 nm": 5.7}, "mean_interband_ε2_from_800_to_2500_nm": 46}, "ground_state": {"method": "r²SCAN", "program": "dft", "energy_above_hull_meV_per_atom": 58, "magnetic_order": "none"}, "notes_on_the_results": {"notes": ["The free electrons' plasma energy is 2.56 eV (2.2 across c and 3.2 along c). The plasmon is given for light polarised along c, where the crystal conducts best. That polarisation's ε₁ first rises through zero at 0.79 eV, but with an ε₂ of 38 that is too damped to count as a plasmon. The lowest zero that is sharp, or has little loss, is the plasmon at 12.71 eV.", "For light polarised along c, the ε₂ of the transitions between bands is already over 1 at 0.3 eV, the lowest energy that is looked at, so no onset is given. A clear window, in which it stays under 1 just above the plasmon, is looked for only where the plasmon lies under 5 eV.", "At 633 nm, by axis, ε is 4.2 + 16i across c and −1.5 + 20i along c. Depending on the polarisation, it reflects 46% across c and 55% along c, a contrast of 9 points.", "The absorption of a small sphere of it in water has no strong, clear peak between 0.5 and 5 eV, but rises to 91 μm² per μm³ by 5 eV. The sphere's plasmon needs ε₁ near −3.5 and a small ε₂.", "From 1.82 eV to 2.42 eV, ε₁ is negative for one polarisation and positive for another, and that is the widest of several such stretches. But to count as hyperbolic it has to be larger in size than ε₂ in both, and no such range is 0.05 eV wide. Within that stretch it comes nearest at 1.89 eV, where ε is 2.3 + 15i across c and −3.1 + 20i along c."]}, "run_times": {"this_property": ["r²SCAN single point with independent-particle optics (16 atoms, 288 k-points, 275 bands, k·p interpolation between the k-points): 5.6 min on 4 vCPUs (Intel Xeon)."]}}